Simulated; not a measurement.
{"formula": "PdF4", "space_group": "Fdd2", "property": "band gap", "method": {"name": "HSE06, without phonons or spin–orbit coupling, but for the values that name the coupling", "program": "dft", "known_error": "We have no test on such crystals, and in our tests on nine compounds of Pd, Pt or Ir without moments, none an oxide, fluoride or chloride, HSE06 missed the measured gap by 0.3 eV on average, either way."}, "notes": ["If this gap lies between the filled and the empty d levels of Pd, excitations within that shell can absorb light far below it.", "Coordinates of k are in the reciprocal axes of the conventional cell."], "structure": {"cell": {"a": 9.159, "b": 9.426, "c": 5.794}, "sites": [["Pd", "8a", 0, 0, 0], ["F", "16b", 0.1132, 0.0894, 0.7807], ["F", "16b", 0.1144, 0.0915, 0.2589]], "relaxed_in": "r²SCAN", "starting_structure": "a measured one from the Crystallography Open Database"}, "values": {"band_gap_eV": 2.98, "gap_type": "direct", "valence_top_at": "Γ", "conduction_bottom_at": "Γ", "least_direct_gap_eV": 2.98, "band_gap_with_spin_orbit_eV": 2.98}, "ground_state": {"method": "r²SCAN", "program": "dft", "energy_above_hull_meV_per_atom": 0, "band_gap_eV": 1.29, "magnetic_order": "none"}, "notes_on_the_results": {"notes": ["The conduction bands are as low at a point near k = (0, 0.4, 0), to within 0.01 eV.", "Spin–orbit coupling doesn't change the gap in r²SCAN on this structure, and so is taken not to change HSE06's."]}, "run_times": {"this_property": ["HSE06 single point with band energies (10 atoms, 5×5×5 k-mesh, bands at 3 k-points): 40 s on 16 vCPUs (Intel Xeon).", "r²SCAN+SOC single point with band energies (10 atoms, 72 k-points, with a search for the band edges): 47 s on 16 vCPUs (AMD EPYC).", "Together these used 23 vCPU-minutes.", "Of these, the runs added for a study of the band edges with spin–orbit coupling used 13 vCPU-minutes."]}}